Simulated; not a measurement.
{"formula": "Cs3LiMg2Cl8", "space_group": "P-3m1", "property": "spin–orbit splittings at the band edges", "method": {"name": "r²SCAN with spin–orbit coupling", "program": "dft", "known_error": "In our tests on 11 semiconductors with no atom heavier than tellurium, r²SCAN's split-off energies were typically 5% under the measured ones (in Carrier and Wei, arXiv:cond-mat/0403409), while its gaps are usually too narrow, and its spin splittings have had only one test against measurement (Sakano et al., arXiv:1205.3005)."}, "notes": ["The bands, and so the gap, were made self-consistent with spin–orbit coupling, with no atom moved.", "The crystal has an inversion, which with time reversal keeps every level twofold, so no band's spins are split.", "The remaining notes are on the crystal's structure and ground state.", "The gap of a halide in r²SCAN+rVV10 is typically 25 to 35% too narrow, by our tests."], "structure": {"cell": {"a": 7.175, "c": 9.435}, "sites": [["Cs", "1a", 0, 0, 0], ["Cs", "2d", "1/3", "2/3", 0.3676], ["Li", "1b", 0, 0, 0.5], ["Mg", "2d", "1/3", "2/3", 0.777], ["Cl", "2d", "1/3", "2/3", 0.0187], ["Cl", "6i", 0.1622, 0.8378, 0.6739]], "relaxed_in": "r²SCAN+rVV10", "starting_structure": "a calculated one from the Alexandria database"}, "values": {"r²SCAN_gap_without_the_coupling_eV": 6.0, "r²SCAN_gap_with_the_coupling_eV": 6.0, "valence_top_at": "M", "conduction_bottom_at": "Γ", "valence_spin_splitting_meV": 0, "valence_spin_splitting_coefficient_α_eV_Å": 0, "conduction_spin_splitting_meV": 0, "conduction_spin_splitting_coefficient_α_eV_Å": 0}, "ground_state": {"method": "r²SCAN+rVV10", "program": "dft", "energy_above_hull_meV_per_atom": 54, "magnetic_order": "none"}, "notes_on_the_results": {"notes": ["Without the coupling, neither edge is a threefold level that lies clear of the other bands, so no split-off energy is given."]}, "run_times": {"this_property": ["r²SCAN single point, 2 runs (14 atoms): 11 s (36 k-points) and 20 s (108 k-points) on 4 vCPUs (Intel Xeon).", "r²SCAN single point with band energies, 2 runs (14 atoms, 36 k-points): 17 s (bands at 11 k-points) and 21 s (bands at 25 k-points) on 4 vCPUs (Intel Xeon).", "r²SCAN+SOC single point with band energies (14 atoms, 36 k-points, with a search for the band edges over many further k-points): 16 s on 16 vCPUs (Intel Xeon).", "Together these used 8.9 vCPU-minutes."]}}